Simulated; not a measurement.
{"material": "Fd-3m TiW(110) [bcc (110)] on Cmcm ScSi(111)", "family": "joints between two conductors", "design": {"substrate": "ScSi", "film": "TiW", "fit": 1}, "method": "One abrupt interface between two stoichiometric slabs in vacuum, at 0 K, with the film strained to the substrate. Indices are on the axes of each space group's standard setting. Each crystal was relaxed beforehand in r²SCAN+rVV10 in VASP. The learned potential PET-MAD ranked its faces and endings, and with D3 chose the arrangement, and but for magnetic metals and some other magnets set the film's thinning and inner displacements and each slab's far face, which DFT holds as they are. r²SCAN+rVV10 in our DFT code (PAW, 480 eV, dipole correction) relaxed up to 6 Å on each side of the interface, and the same atoms of each slab alone, for up to three pairs of endings. The values are those of the pair with the highest work of separation less the cost of its two cuts, which is the potential's less what the bare slabs gain in DFT.", "check_against_measurements": {"summary": "The works were compared with published values for 30 pairs. The 6 pairs of solid elements, whose values rest on estimated surface energies, were 0.27 J/m² off (root mean square), but the 24 of a metal on a carbide, nitride or boride, mostly measured as liquid drops and then raised by 28% (the median by which the solid metals' calculated surface energies exceed their liquids' measured surface tensions), were 1.3 J/m² too high on average, and their differences hardly beat predicting none (1.15 against 1.26 J/m²). The work functions of 41 faces, nearly all of elements, were 0.31 eV off, and 0.11 eV too low on average. Works between other compounds, and the distance, are unchecked. About a fifth of the library was added after this comparison: most of its magnets, ordered alloys and semimetals, every crystal of over 24 atoms, and those with Pr, Nd or a noble gas.", "properties": {"work of separation": {"bar": "missed, with an error in a change of 1.18 J/m², against a bar of 0.45 and 1.44 for predicting no change", "least_change_taken_as_resolved": "1.45 J/m²"}, "contact potential": {"bar": "missed, with an error in a change of 0.41 eV, against a bar of 0.30 and 0.82 for predicting no change", "least_change_taken_as_resolved": "0.45 eV"}}}, "warnings": ["TiW is a small ordered cell, which stands for a crystal whose mixed atoms are usually disordered.", "Nothing tests how far the two crystals would react in time, or whether this interface could be grown. Other faces, endings or oxygen contents can give very different values."], "substrate": {"formula": "ScSi", "space_group": "Cmcm", "lattice_lengths_A": [3.986, 9.885, 3.663], "face": "(111)", "cells_in_the_ending": 1, "outer_planes_before_relaxing": "ScSi, ScSi at 0.8 Å, ScSi at 2.7 Å", "on_the_relaxed_bare_face": "each element's outermost atom lies at a depth of 0.0 Å for Si and 0.3 Å for Sc", "bare_work_function_eV": 4.13}, "film": {"formula": "TiW", "space_group": "Fd-3m", "lattice_lengths_A": [6.341, 6.341, 6.341], "face": "(110)", "cells_in_the_ending": 1, "outer_planes_before_relaxing": "Ti₂W₂, Ti₂W₂ at 2.2 Å", "on_the_relaxed_bare_face": "each element's outermost atom lies at a depth of 0.0 Å for Ti and 0.2 Å for W", "note": "The lattice lengths are the unstrained crystal's, and the bare levels the strained film's.", "bare_work_function_eV": 4.71}, "fit": "2 cells of TiW(110) on 2 of ScSi(111), with [001] along [11-2], in 55.5 Å² and 88 atoms; the film is strained by +2.1% and −4.4% in the plane and +1.2% along its normal", "values": {"work_of_separation_J_per_m2": 3.72, "shortest_distance_across_A": 2.55, "contact_potential_eV": 0.58}, "standard_errors": {}, "definitions": {"work_of_separation_J_per_m2": "The energy to part the interface into two relaxed slabs, with the film still strained.", "shortest_distance_across_A": "The shortest distance between an atom of the substrate and one of the film.", "contact_potential_eV": "The film's work function less the substrate's, on the bare faces that join."}, "search": ["the learned potential PET-MAD, with D3's dispersion, relaxed 32 placings, and has a work of separation of 4.06 J/m² for this one", "ScSi ends, before relaxing and in one cell of its face, in ScSi, ScSi at 0.8 Å, ScSi at 2.7 Å", "TiW ends, before relaxing and in one cell of its face, in Ti₂W₂, Ti₂W₂ at 2.2 Å", "TiW's indices are on its ordered cell's axes, and its (110) is the (110) face of its parent bcc"], "other_endings": [], "bonding": "shortest distance across 2.55 Å (W–Si, the film's atom first); contacts within 1.17 times their covalent radii and 0.7 Å of both atoms' shortest: W–Si 14.4 per nm² at 2.55–2.88 Å, Ti–Si 14.4 per nm² at 2.56–2.83 Å, Ti–Sc 9.0 per nm² at 2.86–3.25 Å, W–Sc 9.0 per nm² at 2.87–3.25 Å", "structure": {"cell_A": [[-3.838, 5.204, 0.0], [-6.82, -5.204, 0.0], [0.0, 0.0, 38.4]], "symbols": "Si Sc Sc Si Si Sc Sc Si Si Sc Sc Si Si Sc Sc Si Si Sc Sc Si Si Sc Sc Si Si Sc Sc Si Si Sc Sc Si Si Sc Sc Si Si Sc Sc Si Ti Ti W W Ti Ti W W Ti Ti W W Ti Ti W W Ti Ti W W Ti Ti W W Ti Ti W W Ti Ti W W Ti Ti W W Ti Ti W W Ti Ti W W Ti Ti W W", "substrate_atoms": 40, "positions_from_the_learned_potential_A": [[-0.92, 0.49, 6.85], [-6.43, -2.21, 7.15], [-8.98, -0.12, 7.66], [-2.28, 2.29, 7.68], [-7.71, -2.06, 9.52], [-1.05, 0.39, 9.65], [-3.64, 2.42, 10.22], [-9.16, -0.34, 10.38], [-2.35, 0.5, 12.08], [-7.89, -2.25, 12.24], [-10.44, -0.23, 12.81], [-3.83, 2.22, 12.96], [-2.36, 3.08, 14.7], [-2.58, 0.35, 14.97], [-6.62, -2.75, 15.41], [-3.78, 4.85, 15.42], [-3.25, 0.44, 18.31], [-2.47, 3.03, 17.48], [-5.97, 0.34, 17.78], [-6.67, -2.29, 18.32], [-6.25, 0.49, 6.85], [-4.94, 2.99, 7.15], [-3.65, -0.12, 7.66], [-7.6, 2.29, 7.68], [-6.22, 3.15, 9.52], [-6.38, 0.39, 9.65], [-5.13, -2.79, 10.22], [-3.83, -0.34, 10.38], [-7.68, 0.5, 12.08], [-6.4, 2.95, 12.24], [-5.11, -0.23, 12.81], [-5.32, -2.99, 12.96], [-3.85, -2.13, 14.71], [-7.91, 0.35, 14.96], [-5.12, 2.45, 15.39], [-5.27, -0.36, 15.42], [-8.59, 0.39, 18.3], [-3.98, -2.15, 17.5], [-0.65, 0.36, 17.77], [-5.15, 2.9, 18.3], [-2.52, 2.99, 31.55], [-3.23, 0.33, 31.55], [-5.17, 2.97, 31.36], [-0.58, 0.35, 31.36], [-2.29, -0.93, 29.24], [-3.46, 4.25, 29.24], [-1.55, 1.67, 29.28], [-4.2, 1.65, 29.28], [-2.5, 2.96, 26.99], [-3.25, 0.36, 26.99], [-5.17, 2.97, 26.99], [-0.58, 0.35, 26.99], [-2.29, -0.94, 24.73], [-3.46, 4.26, 24.72], [-1.55, 1.66, 24.73], [-4.21, 1.65, 24.74], [-2.5, 2.96, 22.44], [-3.25, 0.35, 22.49], [-5.18, 2.97, 22.49], [-0.58, 0.35, 22.45], [-2.29, -0.93, 20.26], [-3.45, 4.25, 20.11], [-1.57, 1.69, 20.16], [-4.22, 1.65, 20.31], [-5.93, 0.39, 31.55], [-6.64, -2.27, 31.55], [-8.58, 0.37, 31.36], [-3.99, -2.26, 31.36], [-5.7, -3.54, 29.24], [-6.87, 1.65, 29.24], [-4.96, -0.93, 29.28], [-7.61, -0.96, 29.28], [-5.91, 0.36, 26.99], [-6.66, -2.24, 26.99], [-8.58, 0.36, 26.99], [-3.99, -2.25, 26.99], [-5.7, -3.54, 24.73], [-6.87, 1.66, 24.73], [-4.95, -0.94, 24.73], [-7.62, -0.95, 24.74], [-5.91, 0.36, 22.45], [-6.66, -2.25, 22.49], [-8.59, 0.36, 22.49], [-4.0, -2.25, 22.44], [-5.71, -3.54, 20.3], [-6.89, 1.67, 20.13], [-4.96, -0.93, 20.14], [-7.62, -0.94, 20.28]], "relaxed_positions_A": [[-0.92, 0.49, 6.85], [-6.43, -2.21, 7.15], [-8.98, -0.12, 7.66], [-2.28, 2.29, 7.68], [-7.71, -2.06, 9.52], [-1.05, 0.39, 9.65], [-3.64, 2.42, 10.22], [-9.16, -0.34, 10.38], [-2.35, 0.5, 12.08], [-7.89, -2.25, 12.24], [-10.44, -0.23, 12.81], [-3.83, 2.22, 12.96], [-2.36, 3.11, 14.72], [-2.6, 0.38, 14.98], [-6.6, -2.72, 15.42], [-3.79, 4.89, 15.43], [-3.24, 0.44, 18.32], [-2.46, 3.05, 17.5], [-5.97, 0.34, 17.81], [-6.65, -2.3, 18.35], [-6.25, 0.49, 6.85], [-4.94, 2.99, 7.15], [-3.65, -0.12, 7.66], [-7.6, 2.29, 7.68], [-6.22, 3.15, 9.52], [-6.38, 0.39, 9.65], [-5.13, -2.79, 10.22], [-3.83, -0.34, 10.38], [-7.68, 0.5, 12.08], [-6.4, 2.95, 12.24], [-5.11, -0.23, 12.81], [-5.32, -2.99, 12.96], [-3.85, -2.1, 14.73], [-7.93, 0.38, 14.97], [-5.1, 2.48, 15.42], [-5.27, -0.32, 15.44], [-8.58, 0.41, 18.32], [-3.97, -2.15, 17.54], [-0.64, 0.35, 17.82], [-5.14, 2.9, 18.32], [-2.53, 2.99, 31.61], [-3.23, 0.33, 31.62], [-5.18, 2.97, 31.42], [-0.59, 0.35, 31.42], [-2.29, -0.93, 29.3], [-3.46, 4.25, 29.3], [-1.56, 1.67, 29.34], [-4.2, 1.65, 29.34], [-2.5, 2.97, 27.06], [-3.25, 0.36, 27.06], [-5.17, 2.97, 27.06], [-0.58, 0.36, 27.06], [-2.28, -0.94, 24.77], [-3.46, 4.25, 24.78], [-1.54, 1.66, 24.79], [-4.21, 1.65, 24.79], [-2.49, 2.95, 22.48], [-3.24, 0.35, 22.55], [-5.16, 2.96, 22.53], [-0.57, 0.34, 22.5], [-2.28, -0.93, 20.31], [-3.43, 4.23, 20.14], [-1.57, 1.69, 20.2], [-4.21, 1.64, 20.35], [-5.94, 0.39, 31.61], [-6.64, -2.27, 31.62], [-8.59, 0.37, 31.42], [-4.0, -2.25, 31.42], [-5.7, -3.53, 29.3], [-6.87, 1.65, 29.3], [-4.96, -0.93, 29.34], [-7.61, -0.95, 29.34], [-5.91, 0.36, 27.06], [-6.66, -2.24, 27.06], [-8.58, 0.37, 27.06], [-3.99, -2.25, 27.06], [-5.69, -3.54, 24.78], [-6.87, 1.65, 24.78], [-4.95, -0.94, 24.78], [-7.61, -0.95, 24.79], [-5.91, 0.35, 22.48], [-6.66, -2.25, 22.55], [-8.57, 0.35, 22.53], [-3.99, -2.25, 22.47], [-5.71, -3.55, 20.37], [-6.88, 1.67, 20.17], [-4.95, -0.94, 20.18], [-7.6, -0.95, 20.32]], "largest_force_eV_per_A": 0.018}, "run_times": ["structure search with the learned potential PET-MAD and D3 (88 atoms): 213 s on 16 vCPUs (AMD EPYC).", "r²SCAN+rVV10 relaxation of a slab in our DFT code, 3 runs (40 to 88 atoms): 31 to 228 s each on 16 vCPUs (AMD EPYC).", "r²SCAN+rVV10 single point of a slab in our DFT code, 3 runs (40 to 88 atoms): 22 to 163 s each on 16 vCPUs (AMD EPYC)."]}